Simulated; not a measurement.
{"formula": "Sr2Pb2HoCu3O8", "space_group": "P4/mmm", "property": "dielectric response", "method": {"name": "r²SCAN finite displacements for the vibrations and the Born charges, by forces and Berry phases, and PBEsol+U (U = 7 eV on Cu) perturbation theory for the electronic permittivity, at 0 K, in its magnetic order", "program": "our DFT code", "known_error": "In our tests on magnetic insulators, nearly all with a U, PBEsol's electronic permittivity on its own structures was typically 17% above the measured one (17 crystals, whose mean errors ran from 5 to 40%), and in CrN, where it stood in as it does here, both permittivities were about 35% above those of one measured film, but no tested crystal had 4f in the core."}, "notes": ["The indices and the reflectance, at normal incidence, hold well below the gap and above the vibrations, and the polarisability is by Clausius and Mossotti's relation. A single permittivity is a mean over directions, and the single index and the reflectance follow from the mean electronic permittivity. The principal indices are listed lowest first, and the birefringence is their spread.", "Tensors have x along a and y in the plane of a and b, and a Born tensor is that of the atom at its site's listed position, with a row for each direction of the field. An element's sites are numbered in the structure's order.", "The listed frequencies are harmonic, at Γ and transverse, with each degenerate set given once, and a negative one is imaginary. Stability away from Γ wasn't calculated.", "The values leave out spin–orbit coupling.", "The remaining notes are on the crystal's structure and ground state.", "A real form can lie above another if it is made at high pressure or temperature. DFT can also misrank two forms, as r²SCAN puts rutile above anatase, and hcp Co above bcc.", "Ho is calculated as trivalent, with its 4f electrons held in the core, so their moment and levels are left out. Its PAW file is pslibrary's, regenerated with an added f projector that was set by agreement with VASP.", "r²SCAN binds monovalent Cu in oxides too weakly against divalent Cu and the metal, by about 0.1 eV for each Cu atom in our test against measurement. So it makes Cu₂O unstable against CuO and Cu, though the real one is stable.", "The ground state's values with spin–orbit coupling are our DFT code's without it, plus the changes that VASP finds in r²SCAN, since our DFT code can't add it with our PAW files that hold 4f electrons in the core.", "r²SCAN can choose the wrong magnetic order, or give one to a crystal that really has none."], "caution": "Some of these results are doubtful; see the notes after them.", "structure": {"cell": {"a": 3.797, "c": 15.761}, "sites": [["Sr", "2g", 0, 0, 0.2196], ["Pb", "2h", 0.5, 0.5, 0.3867], ["Ho", "1a", 0, 0, 0], ["Cu", "1b", 0, 0, 0.5], ["Cu", "2h", 0.5, 0.5, 0.102], ["O", "2g", 0, 0, 0.383], ["O", "2h", 0.5, 0.5, 0.2499], ["O", "4i", 0, 0.5, 0.0909]], "relaxed_in": "r²SCAN", "starting_structure": "a calculated one from the Materials Project"}, "values": {"static_permittivity": null, "electronic_permittivity": 7.25, "ionic_permittivity": null, "refractive_index": 2.69, "principal_refractive_indices": [2.504, 2.781, 2.781], "birefringence": 0.278, "reflectance_below_the_gap": 0.21, "electronic_polarisability_Å3_per_formula_unit": 36.6, "static_permittivity_tensor": null, "electronic_permittivity_tensor": [[7.73, 0, 0], [0, 7.73, 0], [0, 0, 6.27]], "born_charges_e": [{"site": "Sr", "mean": 2.63, "tensor": [[2.41, 0, 0], [0, 2.41, 0], [0, 0, 3.07]]}, {"site": "Pb", "mean": 3.02, "tensor": [[3.34, 0, 0], [0, 3.34, 0], [0, 0, 2.37]]}, {"site": "Ho", "mean": 4.15, "tensor": [[3.93, 0, 0], [0, 3.93, 0], [0, 0, 4.59]]}, {"site": "Cu1", "mean": 0.11, "tensor": [[-0.22, 0, 0], [0, -0.22, 0], [0, 0, 0.78]]}, {"site": "Cu2", "mean": 1.98, "tensor": [[2.3, 0, 0], [0, 2.3, 0], [0, 0, 1.33]]}, {"site": "O1", "mean": -2.63, "tensor": [[-3.23, 0, 0], [0, -3.23, 0], [0, 0, -1.42]]}, {"site": "O2", "mean": -2.42, "tensor": [[-1.73, 0, 0], [0, -1.73, 0], [0, 0, -3.8]]}, {"site": "O3", "mean": -2.35, "tensor": [[-2.92, 0, 0], [0, -2.02, 0], [0, 0, -2.12]]}], "infrared_active_frequencies_cm-1": [-54, 49, 90, 93, 147, 152, 154, 167, 191, 193, 305, 343, 492, 586, 649], "permittivity_that_each_adds": null, "other_optical_frequencies_cm-1": [-111, 35, 85, 92, 140, 143, 174, 176, 191, 334, 381, 435, 505, 565, 645], "highest_polar_longitudinal_frequency_cm-1": 675}, "ground_state": {"method": "r²SCAN", "program": "our DFT code", "energy_above_hull_meV_per_atom": 15, "magnetic_order_without_4f_moments": "antiferromagnetic"}, "notes_on_the_results": {"notes": ["Perturbation theory here doesn't take r²SCAN with spin, so the electronic permittivity is PBEsol+U's, on the same structure. HSE06 gave no electronic permittivity. The response to a field didn't converge with the k-points of our usual mesh, and no finer one was run. So PBEsol stood in for HSE06, with a U of 7 eV on Cu. In our tests PBEsol+U's value was 8 to 34% above HSE06's in seven magnets, and 81% in one with a narrow gap, so it doesn't compare well with another crystal's in HSE06.", "The static permittivity is too unsure to count as a result. A vibration at Γ is imaginary, at 111i cm⁻¹, so in r²SCAN the crystal would distort, unless zero-point motion or heat holds it. The ions' response holds only at a minimum. Moving the atoms along the vibration at 111i cm⁻¹ would lower the space group to C2/m or P2/m, or further, depending on how its components are combined. From the electrons and the real vibrations alone, the static permittivity would be 22.2 in the plane of a and b and 15.6 along c, with a mean of 20.0. That leaves out a polar vibration that came out imaginary or at zero, so a real crystal's value may be far higher for a field along that vibration's dipole.", "The lowest optical vibration's kinetic energy is 87% O and 12% Pb, and the highest one's 86% O and 14% Cu.", "By site, the lowest vibration's kinetic energy is 86% O1 and 12% Pb.", "With so narrow a gap the electronic permittivity can be far off.", "Whether it has a gap depends on its magnetic state, since it is a metal in at least one other that was tried.", "The structure's symmetry forbids piezoelectricity.", "For comparison, the crystal was relaxed again and calculated wholly in PBEsol, with a U of 7 eV on Cu. Its volume there is 0.7% smaller. Its gap on the k-mesh is then 0.64 eV. That gives a mean electronic permittivity of 7.12 and no firm static one, with the lowest vibration at 117i cm⁻¹. That relaxation, and any run in PBEsol with phonons or Berry phases, count in this record's times, but not in its values.", "The remaining notes are on the crystal's structure and ground state.", "Another structure of this formula, one from the Materials Project in space group P2_1/c, lies 8 meV per atom below the crystal.", "The ground state's band edges weren't searched for again with spin–orbit coupling, so its gap with that may be too wide.", "Without a U, the gap in r²SCAN of a compound with moments on an open d shell can be several times too narrow."]}, "run_times": {"this_property": ["Our DFT code, r²SCAN finite-difference Γ-point phonons with their ground state (32 atoms, 100 k-points, spin-polarised): 59 min on 16 vCPUs (Intel Xeon).", "Our DFT code, r²SCAN single point with Berry-phase polarisation, 23 runs (32 atoms, 147 k-points, spin-polarised): 57 s to 7.2 min each on 16 vCPUs (Intel Xeon), summing to 64 min.", "Our DFT code, HSE06 single point (32 atoms, 16 k-points, spin-polarised): 12 min on 16 vCPUs (Intel Xeon).", "Our DFT code, HSE06 DFPT permittivity and Born charges with their ground state (32 atoms, 16 k-points, spin-polarised): 35 min on 32 vCPUs (Intel Xeon).", "Our DFT code, PBEsol+U single point, 2 runs (32 atoms, 18 k-points, spin-polarised): 1.7 to 2.0 min each on 4 vCPUs (Intel Xeon).", "Our DFT code, PBEsol+U single point, 3 runs (32 atoms, spin-polarised): from 74 s (100 k-points) to 2.1 min (128 k-points) on 16 vCPUs (Intel Xeon), summing to 4.7 min.", "Our DFT code, PBEsol+U search for the lowest filling of the orbitals (32 atoms, 9 k-points, spin-polarised, light settings): 49 s on 4 vCPUs (Intel Xeon).", "Our DFT code, PBEsol+U single point with band energies, 6 runs (32 atoms, 100 k-points, spin-polarised): from 68 s (bands at 6 k-points) to 2.1 min (bands at 41 k-points) on 16 vCPUs (Intel Xeon), summing to 8.8 min.", "Our DFT code, PBEsol+U DFPT permittivity and Born charges with their ground state (32 atoms, 100 k-points, 1,176-point k-mesh for the field's response in a reduced basis, spin-polarised): 8.2 min on 32 vCPUs (AMD EPYC).", "Our DFT code, PBEsol+U relaxation (32 atoms, 50 k-points, spin-polarised, 9 steps): 5.0 min on 16 vCPUs (Intel Xeon).", "Our DFT code, PBEsol+U DFPT Γ-point phonons, permittivity and Born charges with their ground state (32 atoms, 100 k-points, 576-point k-mesh for the field's response in a reduced basis, spin-polarised): 2.1 h on 32 vCPUs (Intel Xeon).", "Together these used 131 vCPU-hours."]}}